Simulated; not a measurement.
{"formula": "Ti2NiZn", "space_group": "P4/mmm", "property": "orbital make-up of the electronic states", "method": {"name": "r²SCAN, with Löwdin's projections of the states", "program": "our DFT code", "known_error": "In our tests on 61 crystals, our DFT code and VASP agreed within 0.05 eV on a centre and 1 point on a share nine times in ten, but another choice of orbitals often changes a share by 10 to 60% of itself, and typically moves a centre by 0.1 eV, or by 0.3 for an early metal's d and 0.7 for a metal's p."}, "notes": ["Our DFT code projects the states on free atoms' orbitals, made orthogonal by Löwdin's method, and our own script averages over energy, so counts and shares are approximate.", "A shell's centre is the mean energy of the middle 80% of its filled states, over all its element's atoms, and its marks are the means around their 10% and 90% points. Its count includes its share of the bonds, so a formally empty shell has one too.", "In our tests against measurement (in arXiv:1505.05245 and arXiv:2007.11150), r²SCAN put the d states of Zn and Cd 1.6 to 3.2 eV too high.", "Energies are from the Fermi level, and states are counted down to −12 eV, or −17 for Ti 3d and Zn 3d. A shell may have gaps between its marks, so its centre is a mean and needn't be a level. Weight in a distant band can pull a mark far out, and the centre too.", "Densities of states are of both spins, and are converged to about 5%, except beside narrow peaks and in dips. Those at the Fermi level are averaged over about 0.1 eV, so beside a steep edge they take in its tail.", "The rest of the states lies in shells that aren't named, such as most elements' outer s, or in no orbital, as between the atoms. Most metals' empty p shells aren't projected on, so their neighbours' counts and shares take in part of that weight.", "The remaining notes are on the crystal's structure and ground state.", "r²SCAN can give a metal moments that are too large, or that the real one lacks, and can choose the wrong order."], "structure": {"cell": {"a": 3.059, "c": 6.183}, "sites": [["Ti", "2g", 0, 0, 0.2337], ["Ni", "1c", 0.5, 0.5, 0], ["Zn", "1d", 0.5, 0.5, 0.5]], "relaxed_in": "r²SCAN", "starting_structure": "a calculated one from the Alexandria database"}, "values": {"filled_shells": {"Ti 3d": {"electrons_per_atom": 3.1, "centre_eV": -1.81, "lower_mark_eV": -4.2, "upper_mark_eV": -0.4}, "Ni 3d": {"electrons_per_atom": 8.8, "centre_eV": -2.53, "lower_mark_eV": -3.5, "upper_mark_eV": -1.2}, "Zn 3d": {"electrons_per_atom": 9.9, "centre_eV": -7.41, "lower_mark_eV": -7.6, "upper_mark_eV": -7.2}}, "states_at_the_fermi_level_per_eV_per_atom": 0.48, "mean_states_per_eV_per_atom_in_ranges_from_the_fermi_level": {"−1.5 to 0 eV": 0.83, "−0.3 to 0 eV": 0.59, "0 to 0.3 eV": 0.6, "0 to 1.5 eV": 1.06}, "shares_at_the_fermi_level_percent": {"Ti 3d": 56, "Ni 3d": 28, "the rest": 16}, "states_at_the_fermi_level_per_eV_per_atom_of_its_element": {"Ti 3d": 0.54, "Ni 3d": 0.53, "Zn 3d": 0.005}}, "ground_state": {"method": "r²SCAN", "program": "our DFT code", "energy_above_hull_meV_per_atom": 43, "magnetic_order": "antiferromagnetic"}, "notes_on_the_results": {"notes": ["Within 1.5 eV of the Fermi level the density of states, per eV and atom and averaged over about 0.1 eV, is highest (1.44) at the upper end of that range. Within 1.5 eV of the Fermi level it is lowest (0.48) at the Fermi level."]}, "run_times": {"this_property": ["Our DFT code, r²SCAN single point with density of states (8 atoms, 432 k-points, 2,646-point k-mesh for the density of states, spin-polarised): 21 s on 16 vCPUs (Intel Xeon)."]}}